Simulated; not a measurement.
{"formula": "PbGaCl3", "space_group": "C2/m", "property": "spin–orbit splittings at the band edges", "method": {"name": "r²SCAN with spin–orbit coupling", "program": "dft", "known_error": "In our tests on 11 semiconductors with no atom heavier than tellurium, r²SCAN's split-off energies were typically 5% under the measured ones (in Carrier and Wei, arXiv:cond-mat/0403409), while its gaps are usually too narrow, and its spin splittings have had only one test against measurement (Sakano et al., arXiv:1205.3005)."}, "notes": ["The bands, and so the gap, were made self-consistent with spin–orbit coupling, with no atom moved.", "The crystal has an inversion, which with time reversal keeps every level twofold, so no band's spins are split.", "Coordinates of k are in the reciprocal axes of the conventional cell.", "The remaining notes are on the crystal's structure and ground state.", "Without spin–orbit coupling, the gap in r²SCAN+rVV10 of a halide of Tl or Pb is typically about 10% too narrow.", "With spin–orbit coupling a gap in r²SCAN+rVV10 is usually too narrow, so it needn't be nearer the real one than the gap without."], "structure": {"cell": {"a": 16.855, "b": 4.346, "c": 9.234, "beta": 120.73}, "sites": [["Pb", "4i", 0.1565, 0, 0.0654], ["Ga", "4i", 0.3887, 0, 0.5582], ["Cl", "4i", 0.0368, 0, 0.2175], ["Cl", "4i", 0.2693, 0, 0.6772], ["Cl", "4i", 0.3478, 0, 0.1472]], "relaxed_in": "r²SCAN+rVV10", "starting_structure": "a calculated one from the Alexandria database"}, "values": {"r²SCAN_gap_without_the_coupling_eV": 3.19, "r²SCAN_gap_with_the_coupling_eV": 2.63, "valence_top_at": "Γ", "conduction_bottom_at": "zone-boundary point k = (0, 0, 0.5)", "valence_spin_splitting_meV": 0, "valence_spin_splitting_coefficient_α_eV_Å": 0, "conduction_spin_splitting_meV": 0, "conduction_spin_splitting_coefficient_α_eV_Å": 0}, "ground_state": {"method": "r²SCAN+rVV10", "program": "dft", "energy_above_hull_meV_per_atom": 106, "magnetic_order": "none"}, "notes_on_the_results": {"notes": ["Without the coupling, the conduction edge at the zone-boundary point k = (0, 0, 0.5) has three levels within 952 meV. With it, the second pair of levels there lies 949 meV higher than the first, and the third 1.29 eV higher. The closest fit to one threefold level has a split-off energy of 725 meV. That doesn't count as a value, since levels so far apart may be unrelated, and fit by chance.", "Without the coupling, the valence edge isn't a threefold level that lies clear of the other bands, so it gets no split-off energy."]}, "run_times": {"this_property": ["r²SCAN single point, 2 runs (10 atoms): 12 s (40 k-points) and 21 s (135 k-points) on 4 vCPUs (Intel Xeon).", "r²SCAN single point with band energies (10 atoms, 40 k-points, bands at 86 k-points): 9 s on 16 vCPUs (Intel Xeon).", "r²SCAN single point with band energies, 2 runs (10 atoms, 40 k-points): 16 s (bands at 11 k-points) and 25 s (bands at 37 k-points) on 4 vCPUs (Intel Xeon).", "r²SCAN+SOC single point with band energies (10 atoms, 40 k-points, with a search for the band edges over many further k-points): 17 s on 16 vCPUs (Intel Xeon).", "Together these used 12 vCPU-minutes."]}}